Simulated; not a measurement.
{"formula": "Ge", "space_group": "P4_32_12", "property": "band gap under pressure", "method": {"name": "r²SCAN, from cells of slightly less and more volume with the shape and atoms relaxed, at 0 K", "program": "dft", "known_error": "In our tests of r²SCAN on nine mostly stiff crystals without moments, the gap's dE/d ln V was on average 1.0 eV from the measured one and its dE/dP 7 meV per GPa, though a soft crystal's error per GPa can be many times that."}, "notes": ["The remaining notes are on the crystal's structure and ground state.", "The measured crystal that matches it was made under high pressure, and may be only metastable at normal pressure.", "A real form can lie above another if it is made at high pressure or temperature. DFT can also misrank two forms, as r²SCAN puts rutile above anatase, and hcp Co above bcc."], "caution": "The crystal's structure or ground state is in some doubt; see the notes after the results.", "values": {"gap_slope_with_pressure_meV_per_GPa": 60.7, "gap_slope_with_log_volume_eV": -3.73, "least_direct_gap_slope_with_log_volume_eV": -3.72, "hydrostatic_bulk_modulus_GPa": 61.4}, "measured": ["Measured: bulk modulus 76 GPa (Ge-III, st12, pressure derivative fixed at 5, compression).", "Measured on Ge (Fd-3m): pressure slope of the gap 50 meV/GPa (indirect).", "Measured on Ge (diamond, Fd-3m): pressure slope of the gap 50 meV/GPa (290 K)."], "structure": {"cell": {"a": 5.948, "c": 7.09}, "sites": [["Ge", "4a", 0.0846, 0.0846, 0], ["Ge", "8b", 0.1272, 0.6692, 0.9944]], "relaxed_in": "r²SCAN", "starting_structure": "a measured one from the Crystallography Open Database"}, "ground_state": {"method": "r²SCAN", "program": "dft", "energy_above_hull_meV_per_atom": 177, "band_gap_eV": 0.72, "magnetic_order": "none"}, "notes_on_the_results": {"notes": ["With 2% less and more volume (steps of 0.02 in ln V), and the shape and atoms relaxed, the pressure changes by +1.28 and −1.17 GPa, which is a bulk modulus of 61.4 GPa. Each 1% of volume changes a by 0.26% and c by 0.49%.", "The r²SCAN gap changes by +74 meV when squeezed and by −75 meV when stretched, so dE/d ln V is −3.73 eV and dE/dP is 60.7 meV per GPa.", "The gap stays direct, so the least direct gap has nearly the same slope.", "The remaining notes are on the crystal's structure and ground state.", "Another structure of this formula, a measured one (COD 9011999) in space group Fd-3m, lies 176 meV per atom below the crystal.", "At its size, the gap in r²SCAN is typically 20 to 40% too narrow, by our tests, and can be under half the real one."]}, "run_times": {"this_property": ["r²SCAN relaxation in a fixed cell, 5 runs (12 atoms, 150 k-points): from 10 s (1 step) to 18 s (3 steps) on 16 vCPUs, summing to 67 s.", "r²SCAN single point with band energies, 3 runs (12 atoms, bands at 31 k-points): from 17 s (36 k-points) to 22 s (96 k-points) on 4 vCPUs (AMD EPYC), summing to 61 s.", "Together these used 22 vCPU-minutes."]}}